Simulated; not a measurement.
{"formula": "NH4FeBP2O8(OH)", "space_group": "P2_1/c", "property": "altermagnetism and spin splitting", "method": {"name": "r²SCAN+U (U = 2.5 eV on Fe)", "program": "dft", "known_error": "Its classing of a given order agreed with a second analysis for all 137 antiferromagnets in our tests, and r²SCAN overstated the largest splitting by 40% in the one metal that we set against photoemission (Yang et al., arXiv:2405.12575)."}, "notes": ["These values belong to the calculated collinear order, which may well not be the real one, and another order would have others.", "In the calculated order, spins are opposed in all of the Fe–Fe pairs at 5.12 Å and in none at 5.16 Å. The real crystal's pattern can be another.", "The remaining notes are on the crystal's structure and ground state.", "In our tests on oxides, the gap in r²SCAN with a U missed measured ones by 0.5 eV on average, and was about as often too wide as too narrow.", "r²SCAN+U can choose the wrong magnetic order, or give one to a crystal that really has none."], "caution": "Some of these results are doubtful; see the notes after them.", "structure": {"cell": {"a": 9.47, "b": 8.265, "c": 9.764, "beta": 103.13}, "sites": [["N", "4e", 0.1747, 0.0932, 0.0686], ["H", "4e", 0.1088, 0.1874, 0.0266], ["H", "4e", 0.1389, 0.0463, 0.1532], ["H", "4e", 0.1738, 0.005, -0.006], ["H", "4e", 0.2776, 0.1353, 0.1068], ["H", "4e", 0.3963, 0.0836, 0.5019], ["Fe", "4e", 0.2111, 0.6563, 0.934], ["B", "4e", 0.3323, 0.0661, 0.6902], ["P", "4e", 0.0772, 0.5572, 0.2053], ["P", "4e", 0.4207, 0.7442, 0.7229], ["O", "4e", 0.0732, 0.514, 0.8047], ["O", "4e", 0.0865, 0.6623, 0.0789], ["O", "4e", 0.1165, 0.6479, 0.3461], ["O", "4e", 0.1873, 0.0867, 0.7162], ["O", "4e", 0.3123, 0.0519, 0.5357], ["O", "4e", 0.3501, 0.632, 0.8109], ["O", "4e", 0.3638, 0.7186, 0.5666], ["O", "4e", 0.407, 0.5757, 0.2642], ["O", "4e", 0.4117, 0.2146, 0.7384]], "relaxed_in": "r²SCAN+U (U = 2.5 eV on Fe)", "starting_structure": "a measured one from the Crystallography Open Database"}, "values": {"is_altermagnet": true, "largest_spin_moment_within_a_sphere_μB": 4.04, "wave_type": "d", "mean_splitting_in_the_top_1_eV_of_filled_states_eV": 0.012, "mean_splitting_in_the_bottom_1_eV_of_empty_states_eV": 0.001, "largest_splitting_in_those_filled_states_eV": 0.087, "is_clearly_below_other_sorts_of_order": false, "best_other_order_less_best_altermagnet_meV_per_magnetic_atom": 0.3}, "ground_state": {"method": "r²SCAN+U", "program": "dft", "energy_above_hull_meV_per_atom": 0, "magnetic_order": "antiferromagnetic"}, "notes_on_the_results": {"notes": ["It is an altermagnet, of d-wave type. No translation or inversion takes one spin's atoms to the other's, but a twofold screw rotation does. So the two spins' bands are split, with a sign that changes across two surfaces through Γ. Of the orders that were searched, the best that isn't an altermagnet lies within 0.5 meV per Fe of it, which is too close to rank. That compares the best order of each sort on the structure and k-points of the search's rougher runs, and so leaves out what each gains by relaxing. An order that alternates from cell to cell is no altermagnet. For each of the 7 distinct ways to double the cell, the one that is most like this order was also run, with no atom moved from this order's own relaxed structure. The lowest of those, which alternates across the (100) planes, lies within 0.5 meV per Fe of it, which is too close to rank. The energy that is given for the best other order counts the lowest of the doubled cells too.", "The splittings leave out spin–orbit coupling, and are between each band and the same band of the other spin at its k-point. A mean splitting is over a mesh of 251 k-points that is skewed to keep off the planes where symmetry allows no splitting. The largest splitting found in the top 1 eV of the filled states is 0.087 eV, between −0.46 and −0.38 eV from the valence top, at a point near k = (0.47, 0.24, −0.14). Bands are paired in order of energy, which understates a splitting where they cross. Here k is in the reciprocal axes of the conventional cell."]}, "run_times": {"this_property": ["r²SCAN+U single point with band energies (76 atoms, 60 k-points, bands at 125 k-points, spin-polarised): 5.3 min on 16 vCPUs (Intel Xeon).", "r²SCAN+U single point, 8 runs (spin-polarised): from 43 s (76 atoms, 32 k-points) to 2.3 min (152 atoms, 16 k-points) on 16 vCPUs (AMD EPYC), summing to 11 min.", "Together these used 4.5 vCPU-hours."]}}